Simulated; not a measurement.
{"formula": "Ba2Pd6GaB", "space_group": "R-3m", "property": "electric field gradients and quadrupole couplings", "method": {"name": "r²SCAN", "program": "our DFT code", "known_error": "In our tests on 74 crystals, 83 quadrupole couplings of various elements lay typically 10% from the measured ones, and within 25% four times in five, though small ones can be far off."}, "notes": ["The gradients are for atoms at rest. Vzz is the tensor's principal value of largest size. A coupling is the size of eQVzz/h, for the isotope's tabulated quadrupole moment Q (Stone, IAEA, INDC(NDS)-0833, 2021).", "The gradient at Pd is what is left of large parts that cancel. In our repeats of gradients over 0.3 × 10²¹ V/m² that passed our other checks, our DFT code's and VASP's sizes differed by over a quarter at 3 of 36 sites of Pd and 12 of 55 of Pt."], "caution": "Some of these results are doubtful; see the notes after them.", "structure": {"cell": {"a": 6, "c": 18.771}, "sites": [["Ba", "6c", 0, 0, 0.2787], ["Pd", "18h", 0.1555, 0.8445, 0.1093], ["Ga", "3a", 0, 0, 0], ["B", "3b", 0, 0, 0.5]], "relaxed_in": "r²SCAN", "starting_structure": "a calculated one from the Alexandria database"}, "values": {"sites": {"Ba": {"Vzz_1e21_V_per_m2": -2.95, "asymmetry": 0.0, "isotope": "137Ba", "quadrupole_coupling_size_MHz": 16.8, "highest_NQR_line_MHz": 8.41}, "Pd": {"Vzz_1e21_V_per_m2": -7.51, "asymmetry": 0.25, "isotope": "105Pd", "quadrupole_coupling_size_MHz": 120, "highest_NQR_line_MHz": 35.5}, "Ga": {"Vzz_1e21_V_per_m2": -13.8, "asymmetry": 0.0, "Vzz_axis": "along c", "isotope": "69Ga", "quadrupole_coupling_size_MHz": 57.0, "highest_NQR_line_MHz": 28.5}, "B": {"Vzz_1e21_V_per_m2": 0.0}}}, "ground_state": {"method": "r²SCAN", "program": "our DFT code", "energy_above_hull_meV_per_atom": 36, "magnetic_order": "none"}, "notes_on_the_results": {"notes": ["By Löwdin's projections, Ga's p orbital along the axis of Vzz holds 1.00 electrons, and the two across it 0.62 each on average. These counts move charge from anions to cations, so they compare only between sites with like neighbours, and to about 0.03 electron. In our tests such counts followed large changes of a gradient, but not always those of about 10%.", "At B, Vzz is under 0.005 in size, and is counted as zero.", "At Ba and Pd, a coarser mesh of k-points may change the gradient by up to a quarter, or by 0.04 × 10²¹ V/m² where it is small."]}, "run_times": {"this_property": ["Our DFT code, r²SCAN single point with electric field gradients, 2 runs (10 atoms): 13 s (11×11×11 k-mesh) and 22 s (2,646 k-points) on 16 vCPUs (AMD EPYC).", "Our DFT code, r²SCAN single point (10 atoms, 448 k-points): 23 s on 4 vCPUs (AMD EPYC).", "Together these used 11 vCPU-minutes."]}}